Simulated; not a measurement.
{"material": "amorphous HfZnO₃ on Si", "family": "amorphous insulators on silicon, germanium and other cubic channels", "design": {"channel": "Si", "host": "Hf", "guest": "Zn", "share": 0.5, "nitrogen": 0}, "what": "one periodic stack of amorphous HfZnO₃ and Si(001), with two interfaces", "formula": "Hf25Zn25O91Si88", "method": "A stack is periodic, with two abrupt interfaces on Si(001), and has no native oxide, interlayer, hydrogen or fixed charge. The insulator has just enough extra anions to take the electrons of the faces' cut bonds. The insulator was melted and quenched between the faces by the learned potential PET-MAD, with every mass set to 25 u, under restraints that keep the channel whole, its back bonds free of anions, the anions apart and the film unpolarised. Then r²SCAN relaxed it for up to about eight steps at one k-point, with the channel's inner planes held, and lined up the two sides by the potentials at their atoms. The insulator's edges are medians over 6 cells of the glass alone, which PET-MAD quenched and r²SCAN relaxed. They are from PBE0 with 1/ε∞ of exact exchange, in one snapshot of PET-MAD's zero-point and 300 K vibrations. The channel's edges are HSE06's at r²SCAN's lattice, with the valence edge raised as spin–orbit coupling raises r²SCAN's. The code is our DFT code, but for the channel's lattice and spin–orbit shift and the glass's ε∞, which are VASP's.", "check_against_measurements": {"summary": "This method failed its check, against internal photoemission from one group on 12 channels and photoemission from seven groups on silicon. Between channels, a change in the insulator's conduction edge over the channel's valence edge was 0.68 eV off (root mean square), where 0.5 was allowed and predicting no change gives 0.70. A change of insulator was 0.69 eV off for electrons, against 0.64, and 0.87 for holes, against 0.92. Without silica, both were about twice as far off as predicting no change. Against internal photoemission, the conduction edges of insulators other than silica lay 0.5 eV too low on silicon, on average, and 0.5 eV too high on germanium. Barriers for holes were 0.7 eV too high on average, and Al₂O₃'s and HfO₂'s on silicon 0.9 to 2.3 eV too high. Nine of the alloy channels weren't compared, SiGe among them. The channel's gap, which the barrier for electrons subtracts, is unchecked, as are the density, the permittivity and the bonds.", "properties": {}}, "caveats": ["The potential feels no long-range field, and it sets where the ions near the interface end up, and so the interface's dipole. Melting eight pairs again in r²SCAN moved their mean barriers by up to 0.7 eV, and the standard errors leave that out.", "A stack has a gap if r²SCAN gives it over 0.3 eV at its one k-point. The others are averaged in, and the mean is unsound if they are the majority.", "By our own rule, a cell is partly crystallised if its cations' strongest Bragg peak is over half a perfect crystal's. Glassy ones have 0.15 to 0.4 of it, and some lie between.", "The hybrid's gaps of these glasses can miss those of real films by about 2 eV either way. Silica's is 9.9 eV against a measured 8.9 (Afanas'ev and Stesmans, 2000)."], "against_photoemission": "This very pair wasn't compared. In the check's Al₂Hf₂O₇ on Si, the insulator's conduction edge over the channel's valence edge is 0.76 eV below one group's measured value, and the barrier for holes is 1.77 eV above one group's measured value. In the check's HfO₂ on Si, the insulator's conduction edge over the channel's valence edge is 0.65 eV below the median of 3 series of measurements (whose values span 0.1 eV), and the barrier for holes is 1.12 eV above the median of 6 series of measurements (whose values span 0.6 eV). In the check's Hf₀.₇Si₀.₃O₂ on Si, the insulator's conduction edge over the channel's valence edge is 0.37 eV below the median of 2 series of measurements (whose values span 0.5 eV), and the barrier for holes is 1.20 eV above the median of 2 series of measurements (whose values span 0.6 eV). In the check's Hf₀.₉Si₀.₁O₂ on Si, the insulator's conduction edge over the channel's valence edge is 0.25 eV below one group's measured value, and the barrier for holes is 0.63 eV above one group's measured value. This design may miss by another amount.", "this_stack": {"electron_barrier_ev": 0.446, "hole_barrier_ev": 3.447, "r2scan_gap_at_one_k_point_ev": 0.966}, "mean_of_all_stacks": {"electron_barrier_ev": 0.668, "hole_barrier_ev": 3.225, "percent_with_a_gap": 100.0}, "partly_crystallised": false, "strongest_bragg_peak_of_the_cations": 0.188, "mean_atom_of_the_channel_faces": {"bonds_to_insulator_anions": 2.0, "bonds_to_insulator_cations": 0.062, "bonds_along_the_face": 0.0, "share_with_under_four_bonds": 0.0}, "largest_force_left_ev_angstrom": 0.097, "quench_ps": 14.1, "structure_from_learned_potential": {"lattice_angstrom": [[10.88, 0.0, 0.0], [0.0, 10.88, 0.0], [0.0, 0.0, 31.721]], "sites_fractional": [["Si", 0.0147, 0.0151, 0.4264], ["Si", 0.2201, 0.2218, 0.4305], ["Si", 0.9835, 0.4769, 0.4306], ["Si", 0.2696, 0.7646, 0.4326], ["Si", 0.4745, 0.977, 0.4331], ["Si", 0.7716, 0.2688, 0.4241], ["Si", 0.5335, 0.5175, 0.4335], ["Si", 0.7432, 0.7247, 0.4331], ["Si", 0.1239, 0.37, 0.3871], ["Si", 0.3725, 0.1209, 0.3884], ["Si", 0.1268, 0.869, 0.3873], ["Si", 0.381, 0.6215, 0.3906], ["Si", 0.6259, 0.3786, 0.3852], ["Si", 0.8773, 0.124, 0.3835], ["Si", 0.6269, 0.8722, 0.3915], ["Si", 0.8778, 0.6203, 0.387], ["Si", 0.0008, 0.2514, 0.3418], ["Si", 0.2491, 0.9982, 0.3436], ["Si", 0.9999, 0.7481, 0.3441], ["Si", 0.2519, 0.5, 0.3457], ["Si", 0.4974, 0.2482, 0.3447], ["Si", 0.7463, 0.9962, 0.3445], ["Si", 0.5018, 0.7491, 0.3454], ["Si", 0.7513, 0.5011, 0.3424], ["Si", 0.125, 0.125, 0.3001], ["Si", 0.375, 0.375, 0.3001], ["Si", 0.125, 0.625, 0.3001], ["Si", 0.375, 0.875, 0.3001], ["Si", 0.625, 0.125, 0.3001], ["Si", 0.875, 0.375, 0.3001], ["Si", 0.625, 0.625, 0.3001], ["Si", 0.875, 0.875, 0.3001], ["Si", 0.0, 0.0, 0.2572], ["Si", 0.25, 0.25, 0.2572], ["Si", 0.0, 0.5, 0.2572], ["Si", 0.25, 0.75, 0.2572], ["Si", 0.5, 0.0, 0.2572], ["Si", 0.75, 0.25, 0.2572], ["Si", 0.5, 0.5, 0.2572], ["Si", 0.75, 0.75, 0.2572], ["Si", 0.125, 0.375, 0.2144], ["Si", 0.375, 0.125, 0.2144], ["Si", 0.125, 0.875, 0.2144], ["Si", 0.375, 0.625, 0.2144], ["Si", 0.625, 0.375, 0.2144], ["Si", 0.875, 0.125, 0.2144], ["Si", 0.625, 0.875, 0.2144], ["Si", 0.875, 0.625, 0.2144], ["Si", 0.0, 0.25, 0.1715], ["Si", 0.25, 0.0, 0.1715], ["Si", 0.0, 0.75, 0.1715], ["Si", 0.25, 0.5, 0.1715], ["Si", 0.5, 0.25, 0.1715], ["Si", 0.75, 0.0, 0.1715], ["Si", 0.5, 0.75, 0.1715], ["Si", 0.75, 0.5, 0.1715], ["Si", 0.125, 0.125, 0.1286], ["Si", 0.375, 0.375, 0.1286], ["Si", 0.125, 0.625, 0.1286], ["Si", 0.375, 0.875, 0.1286], ["Si", 0.625, 0.125, 0.1286], ["Si", 0.875, 0.375, 0.1286], ["Si", 0.625, 0.625, 0.1286], ["Si", 0.875, 0.875, 0.1286], ["Si", 0.9965, 0.0035, 0.084], ["Si", 0.2483, 0.2504, 0.084], ["Si", 0.0064, 0.4939, 0.0873], ["Si", 0.245, 0.7552, 0.0845], ["Si", 0.5045, 0.9932, 0.0838], ["Si", 0.7422, 0.2573, 0.0867], ["Si", 0.4983, 0.5005, 0.0845], ["Si", 0.7466, 0.7527, 0.0836], ["Si", 0.1198, 0.3713, 0.0393], ["Si", 0.3753, 0.1211, 0.0433], ["Si", 0.124, 0.8856, 0.0385], ["Si", 0.3662, 0.6206, 0.0431], ["Si", 0.6213, 0.3783, 0.0398], ["Si", 0.8628, 0.1326, 0.0449], ["Si", 0.6231, 0.8681, 0.0342], ["Si", 0.8788, 0.6169, 0.0477], ["Si", 0.968, 0.2662, 0.9989], ["Si", 0.2791, 0.988, 0.9942], ["Si", 0.0167, 0.7237, 0.0055], ["Si", 0.2247, 0.519, 0.9974], ["Si", 0.5087, 0.2306, 0.9998], ["Si", 0.7301, 0.0323, 0.9968], ["Si", 0.4616, 0.7518, 0.9946], ["Si", 0.7759, 0.4847, 0.0012], ["O", 0.5244, 0.8812, 0.7176], ["Hf", 0.6635, 0.7912, 0.6885], ["O", 0.2728, 0.9031, 0.7275], ["O", 0.4767, 0.029, 0.8925], ["Hf", 0.7123, 0.2591, 0.6612], ["O", 0.9465, 0.7616, 0.9608], ["Hf", 0.5394, 0.8514, 0.8736], ["O", 0.0042, 0.6895, 0.7153], ["O", 0.0759, 0.0863, 0.8244], ["Zn", 0.098, 0.7385, 0.6628], ["O", 0.8679, 0.3755, 0.982], ["Zn", 0.784, 0.6177, 0.5209], ["O", 0.9473, 0.579, 0.5529], ["O", 0.2165, 0.7114, 0.4767], ["O", 0.2072, 0.5727, 0.5687], ["O", 0.7227, 0.2213, 0.47], ["Hf", 0.9872, 0.1635, 0.593], ["O", 0.7753, 0.7616, 0.5602], ["O", 0.1249, 0.9386, 0.8879], ["Hf", 0.8933, 0.7824, 0.7561], ["O", 0.3632, 0.5466, 0.8552], ["Hf", 0.8107, 0.2865, 0.7564], ["Zn", 0.8955, 0.1296, 0.9206], ["O", 0.8285, 0.1679, 0.7055], ["O", 0.2509, 0.2784, 0.4755], ["Hf", 0.9722, 0.9471, 0.8473], ["Hf", 0.576, 0.3802, 0.5729], ["Hf", 0.5395, 0.4082, 0.7554], ["O", 0.9753, 0.2631, 0.7837], ["Zn", 0.0598, 0.4287, 0.7642], ["O", 0.9704, 0.8494, 0.6367], ["O", 0.3433, 0.769, 0.7898], ["Zn", 0.4884, 0.049, 0.6888], ["Zn", 0.564, 0.1653, 0.9164], ["O", 0.042, 0.7936, 0.5445], ["Hf", 0.8886, 0.9955, 0.6727], ["O", 0.5863, 0.6837, 0.8451], ["Zn", 0.6404, 0.1076, 0.5067], ["O", 0.0168, 0.0186, 0.5581], ["O", 0.0024, 0.577, 0.6374], ["O", 0.7132, 0.1788, 0.7937], ["Hf", 0.9948, 0.6334, 0.8437], ["O", 0.5621, 0.3509, 0.6337], ["O", 0.6691, 0.3478, 0.7146], ["O", 0.0227, 0.965, 0.719], ["O", 0.7596, 0.6661, 0.7241], ["Zn", 0.1544, 0.4788, 0.6235], ["O", 0.1996, 0.5471, 0.7615], ["O", 0.7396, 0.4559, 0.5452], ["Zn", 0.8092, 0.3333, 0.5053], ["Zn", 0.3194, 0.5125, 0.7087], ["Hf", 0.1988, 0.738, 0.7528], ["O", 0.9235, 0.7821, 0.8781], ["O", 0.9162, 0.4349, 0.7275], ["O", 0.5169, 0.7368, 0.6505], ["O", 0.7401, 0.574, 0.9619], ["O", 0.1398, 0.659, 0.8907], ["Zn", 0.3926, 0.2946, 0.6584], ["Hf", 0.9106, 0.4346, 0.5876], ["O", 0.8356, 0.5601, 0.8799], ["Hf", 0.0725, 0.265, 0.8433], ["O", 0.2705, 0.4795, 0.9488], ["Zn", 0.373, 0.3597, 0.5008], ["O", 0.1923, 0.1519, 0.7348], ["O", 0.9465, 0.9636, 0.4682], ["O", 0.1171, 0.1159, 0.4409], ["O", 0.0317, 0.5303, 0.4751], ["Hf", 0.3333, 0.2059, 0.773], ["O", 0.4455, 0.2661, 0.9544], ["O", 0.4983, 0.4525, 0.477], ["O", 0.8374, 0.0393, 0.8695], ["O", 0.5746, 0.9248, 0.8155], ["O", 0.8093, 0.011, 0.9556], ["O", 0.5475, 0.8955, 0.58], ["Zn", 0.6234, 0.282, 0.8337], ["O", 0.7628, 0.0107, 0.5407], ["O", 0.6596, 0.2919, 0.8912], ["O", 0.9045, 0.2802, 0.5518], ["O", 0.6005, 0.1162, 0.6502], ["O", 0.2504, 0.6757, 0.6926], ["O", 0.5183, 0.0335, 0.4764], ["O", 0.858, 0.655, 0.8009], ["Hf", 0.87, 0.561, 0.6851], ["O", 0.9379, 0.2794, 0.8839], ["Hf", 0.2859, 0.0345, 0.883], ["O", 0.6992, 0.4236, 0.7947], ["O", 0.4677, 0.3137, 0.8036], ["Zn", 0.3672, 0.5285, 0.5892], ["O", 0.2662, 0.0445, 0.9476], ["O", 0.1275, 0.633, 0.987], ["O", 0.0587, 0.3357, 0.6073], ["O", 0.2184, 0.8788, 0.6405], ["O", 0.8736, 0.93, 0.7944], ["O", 0.8108, 0.7526, 0.4794], ["O", 0.6154, 0.1306, 0.9816], ["Hf", 0.3193, 0.6414, 0.905], ["Zn", 0.105, 0.8984, 0.5932], ["Zn", 0.4547, 0.641, 0.8083], ["O", 0.0566, 0.4649, 0.8321], ["O", 0.7508, 0.6611, 0.6417], ["Zn", 0.7282, 0.0194, 0.8157], ["O", 0.4526, 0.6787, 0.9497], ["O", 0.6417, 0.6183, 0.4476], ["O", 0.2248, 0.2158, 0.8836], ["O", 0.3397, 0.1234, 0.6622], ["Zn", 0.0414, 0.0935, 0.7629], ["O", 0.3607, 0.8138, 0.8833], ["O", 0.8156, 0.4099, 0.6416], ["Hf", 0.801, 0.7036, 0.9223], ["O", 0.5347, 0.5799, 0.5765], ["O", 0.8727, 0.3746, 0.4452], ["O", 0.8258, 0.1301, 0.6225], ["O", 0.3133, 0.455, 0.6468], ["Zn", 0.8063, 0.3877, 0.8954], ["O", 0.0532, 0.0879, 0.6476], ["O", 0.4634, 0.0984, 0.7461], ["Hf", 0.6155, 0.7324, 0.5963], ["Hf", 0.657, 0.0314, 0.5947], ["Hf", 0.431, 0.9332, 0.7732], ["Zn", 0.2516, 0.4803, 0.8171], ["Zn", 0.7139, 0.5792, 0.8242], ["O", 0.0645, 0.7642, 0.7985], ["O", 0.4722, 0.5715, 0.7525], ["O", 0.617, 0.1998, 0.5618], ["Zn", 0.8974, 0.7192, 0.6034], ["O", 0.7936, 0.8978, 0.7169], ["O", 0.3896, 0.3395, 0.7233], ["O", 0.3331, 0.0506, 0.8149], ["O", 0.3691, 0.8689, 0.9889], ["O", 0.2105, 0.3181, 0.8009], ["Zn", 0.0751, 0.8027, 0.92], ["O", 0.4023, 0.37, 0.559], ["O", 0.0204, 0.1917, 0.9598], ["O", 0.3716, 0.8706, 0.443], ["Hf", 0.8928, 0.8959, 0.5218], ["Zn", 0.3611, 0.7947, 0.6662], ["Hf", 0.1095, 0.6359, 0.521], ["O", 0.6685, 0.817, 0.9149], ["Zn", 0.2888, 0.3074, 0.9301], ["Hf", 0.1962, 0.0317, 0.6856], ["O", 0.7253, 0.9062, 0.64]]}, "structure_after_r2scan": {"lattice_angstrom": [[10.88, 0.0, 0.0], [0.0, 10.88, 0.0], [0.0, 0.0, 31.721]], "sites_fractional": [["Si", 0.0177, 0.0176, 0.4254], ["Si", 0.2215, 0.2245, 0.4292], ["Si", 0.9863, 0.4812, 0.4294], ["Si", 0.2735, 0.7672, 0.4319], ["Si", 0.4766, 0.979, 0.4319], ["Si", 0.7753, 0.2712, 0.4232], ["Si", 0.5374, 0.5187, 0.4327], ["Si", 0.7446, 0.7275, 0.4317], ["Si", 0.1257, 0.3726, 0.3866], ["Si", 0.3739, 0.1225, 0.3884], ["Si", 0.1291, 0.8701, 0.3875], ["Si", 0.3828, 0.6223, 0.3909], ["Si", 0.6279, 0.3789, 0.385], ["Si", 0.8787, 0.1246, 0.3833], ["Si", 0.628, 0.874, 0.3911], ["Si", 0.88, 0.6236, 0.3866], ["Si", 0.0018, 0.2528, 0.3416], ["Si", 0.2504, 0.9999, 0.3434], ["Si", 0.0022, 0.7505, 0.3436], ["Si", 0.2536, 0.5017, 0.3452], ["Si", 0.4983, 0.2488, 0.3444], ["Si", 0.7473, 0.9974, 0.3441], ["Si", 0.5027, 0.7497, 0.3452], ["Si", 0.7529, 0.5025, 0.3422], ["Si", 0.125, 0.125, 0.3001], ["Si", 0.375, 0.375, 0.3001], ["Si", 0.125, 0.625, 0.3001], ["Si", 0.375, 0.875, 0.3001], ["Si", 0.625, 0.125, 0.3001], ["Si", 0.875, 0.375, 0.3001], ["Si", 0.625, 0.625, 0.3001], ["Si", 0.875, 0.875, 0.3001], ["Si", 0.0, 0.0, 0.2572], ["Si", 0.25, 0.25, 0.2572], ["Si", 0.0, 0.5, 0.2572], ["Si", 0.25, 0.75, 0.2572], ["Si", 0.5, 0.0, 0.2572], ["Si", 0.75, 0.25, 0.2572], ["Si", 0.5, 0.5, 0.2572], ["Si", 0.75, 0.75, 0.2572], ["Si", 0.125, 0.375, 0.2144], ["Si", 0.375, 0.125, 0.2144], ["Si", 0.125, 0.875, 0.2144], ["Si", 0.375, 0.625, 0.2144], ["Si", 0.625, 0.375, 0.2144], ["Si", 0.875, 0.125, 0.2144], ["Si", 0.625, 0.875, 0.2144], ["Si", 0.875, 0.625, 0.2144], ["Si", 0.0, 0.25, 0.1715], ["Si", 0.25, 0.0, 0.1715], ["Si", 0.0, 0.75, 0.1715], ["Si", 0.25, 0.5, 0.1715], ["Si", 0.5, 0.25, 0.1715], ["Si", 0.75, 0.0, 0.1715], ["Si", 0.5, 0.75, 0.1715], ["Si", 0.75, 0.5, 0.1715], ["Si", 0.125, 0.125, 0.1286], ["Si", 0.375, 0.375, 0.1286], ["Si", 0.125, 0.625, 0.1286], ["Si", 0.375, 0.875, 0.1286], ["Si", 0.625, 0.125, 0.1286], ["Si", 0.875, 0.375, 0.1286], ["Si", 0.625, 0.625, 0.1286], ["Si", 0.875, 0.875, 0.1286], ["Si", 0.9959, 0.0045, 0.0842], ["Si", 0.2482, 0.2507, 0.0844], ["Si", 0.0065, 0.4939, 0.0873], ["Si", 0.2457, 0.7547, 0.0846], ["Si", 0.505, 0.9925, 0.0839], ["Si", 0.7429, 0.2569, 0.0866], ["Si", 0.4985, 0.5006, 0.0848], ["Si", 0.7469, 0.7526, 0.0836], ["Si", 0.1205, 0.3711, 0.0392], ["Si", 0.3743, 0.1207, 0.0441], ["Si", 0.1233, 0.8857, 0.039], ["Si", 0.3677, 0.6209, 0.043], ["Si", 0.6218, 0.3794, 0.0398], ["Si", 0.8635, 0.1329, 0.0444], ["Si", 0.624, 0.8681, 0.0337], ["Si", 0.8782, 0.6167, 0.0477], ["Si", 0.9691, 0.2665, 0.9989], ["Si", 0.279, 0.9872, 0.9956], ["Si", 0.0176, 0.7237, 0.0066], ["Si", 0.2251, 0.5205, 0.9982], ["Si", 0.5075, 0.2311, 0.0012], ["Si", 0.7298, 0.0339, 0.997], ["Si", 0.4625, 0.7532, 0.9952], ["Si", 0.7771, 0.4838, 0.0011], ["O", 0.522, 0.8865, 0.7168], ["Hf", 0.6649, 0.7982, 0.6878], ["O", 0.2695, 0.9107, 0.7288], ["O", 0.4802, 0.0339, 0.8931], ["Hf", 0.7131, 0.2669, 0.6608], ["O", 0.9471, 0.7638, 0.9617], ["Hf", 0.5399, 0.8551, 0.8755], ["O", 0.0054, 0.6991, 0.7158], ["O", 0.0734, 0.0915, 0.823], ["Zn", 0.1003, 0.7464, 0.6635], ["O", 0.868, 0.3749, 0.9807], ["Zn", 0.7861, 0.6238, 0.5196], ["O", 0.9484, 0.5852, 0.5525], ["O", 0.2195, 0.7136, 0.4763], ["O", 0.2093, 0.5794, 0.5683], ["O", 0.7268, 0.2264, 0.4697], ["Hf", 0.9888, 0.1703, 0.5923], ["O", 0.7772, 0.7666, 0.5599], ["O", 0.1267, 0.9409, 0.8867], ["Hf", 0.8894, 0.7837, 0.757], ["O", 0.3632, 0.5546, 0.8555], ["Hf", 0.8108, 0.2922, 0.7564], ["Zn", 0.8985, 0.1305, 0.9208], ["O", 0.8279, 0.1748, 0.7051], ["O", 0.2517, 0.2831, 0.4742], ["Hf", 0.9759, 0.947, 0.8452], ["Hf", 0.5751, 0.3858, 0.5707], ["Hf", 0.5408, 0.4171, 0.7555], ["O", 0.9772, 0.2737, 0.7834], ["Zn", 0.0546, 0.4399, 0.7656], ["O", 0.9727, 0.8567, 0.6366], ["O", 0.3431, 0.7755, 0.7906], ["Zn", 0.4897, 0.0569, 0.689], ["Zn", 0.5672, 0.1701, 0.9184], ["O", 0.0438, 0.7987, 0.5437], ["Hf", 0.8901, 0.004, 0.6725], ["O", 0.5877, 0.6892, 0.8457], ["Zn", 0.6443, 0.1107, 0.5053], ["O", 0.0184, 0.0239, 0.5586], ["O", 0.005, 0.5847, 0.6376], ["O", 0.7177, 0.1841, 0.7946], ["Hf", 0.9936, 0.6366, 0.8457], ["O", 0.5639, 0.3577, 0.632], ["O", 0.668, 0.3526, 0.7144], ["O", 0.0232, 0.9804, 0.7188], ["O", 0.7583, 0.6711, 0.7238], ["Zn", 0.1564, 0.4842, 0.6225], ["O", 0.1976, 0.5533, 0.7625], ["O", 0.7402, 0.4622, 0.5444], ["Zn", 0.8131, 0.3404, 0.5042], ["Zn", 0.3184, 0.5193, 0.7093], ["Hf", 0.1979, 0.7458, 0.7542], ["O", 0.9223, 0.7868, 0.8789], ["O", 0.9142, 0.4436, 0.7273], ["O", 0.5183, 0.7447, 0.6496], ["O", 0.7412, 0.571, 0.9609], ["O", 0.1394, 0.6647, 0.8912], ["Zn", 0.3943, 0.3033, 0.6583], ["Hf", 0.9099, 0.4414, 0.5871], ["O", 0.8393, 0.5636, 0.8809], ["Hf", 0.0748, 0.2675, 0.8446], ["O", 0.2696, 0.4826, 0.9491], ["Zn", 0.3724, 0.367, 0.499], ["O", 0.1966, 0.1635, 0.7344], ["O", 0.9481, 0.9685, 0.4676], ["O", 0.1193, 0.1184, 0.4403], ["O", 0.0326, 0.534, 0.4747], ["Hf", 0.3362, 0.2118, 0.7739], ["O", 0.4434, 0.2679, 0.9559], ["O", 0.503, 0.456, 0.4772], ["O", 0.8453, 0.042, 0.8691], ["O", 0.5734, 0.929, 0.8167], ["O", 0.8047, 0.0147, 0.9544], ["O", 0.5498, 0.903, 0.5787], ["Zn", 0.6271, 0.2897, 0.8344], ["O", 0.7667, 0.0166, 0.5409], ["O", 0.6619, 0.2956, 0.892], ["O", 0.902, 0.2862, 0.5521], ["O", 0.601, 0.1238, 0.6497], ["O", 0.2522, 0.684, 0.6943], ["O", 0.522, 0.0377, 0.475], ["O", 0.8604, 0.6529, 0.8011], ["Hf", 0.8712, 0.5688, 0.6845], ["O", 0.9387, 0.2854, 0.8841], ["Hf", 0.2884, 0.0347, 0.8853], ["O", 0.7004, 0.4293, 0.7942], ["O", 0.4729, 0.3191, 0.8031], ["Zn", 0.3694, 0.537, 0.5885], ["O", 0.2662, 0.0448, 0.9487], ["O", 0.128, 0.6341, 0.9873], ["O", 0.0592, 0.3439, 0.6059], ["O", 0.2205, 0.8852, 0.6416], ["O", 0.8639, 0.9279, 0.7951], ["O", 0.8114, 0.7581, 0.4783], ["O", 0.6141, 0.1321, 0.9824], ["Hf", 0.3182, 0.6439, 0.9062], ["Zn", 0.1085, 0.9044, 0.5931], ["Zn", 0.4546, 0.6474, 0.8093], ["O", 0.0592, 0.4697, 0.8328], ["O", 0.7526, 0.6704, 0.6415], ["Zn", 0.7277, 0.0255, 0.8181], ["O", 0.4546, 0.6821, 0.9495], ["O", 0.6443, 0.621, 0.4469], ["O", 0.2237, 0.2151, 0.8853], ["O", 0.3412, 0.132, 0.6624], ["Zn", 0.045, 0.1079, 0.762], ["O", 0.3609, 0.8187, 0.8841], ["O", 0.8158, 0.4185, 0.6415], ["Hf", 0.8019, 0.707, 0.9238], ["O", 0.5365, 0.5871, 0.5762], ["O", 0.8757, 0.3781, 0.444], ["O", 0.8274, 0.1378, 0.6222], ["O", 0.3147, 0.4637, 0.6469], ["Zn", 0.8089, 0.3914, 0.9005], ["O", 0.0552, 0.0965, 0.6473], ["O", 0.4661, 0.1036, 0.7467], ["Hf", 0.6169, 0.7406, 0.5953], ["Hf", 0.6572, 0.0394, 0.5938], ["Hf", 0.4319, 0.9394, 0.7743], ["Zn", 0.2498, 0.4857, 0.8184], ["Zn", 0.7153, 0.583, 0.8258], ["O", 0.0612, 0.7748, 0.7997], ["O", 0.4723, 0.58, 0.7529], ["O", 0.6159, 0.2051, 0.5606], ["Zn", 0.9011, 0.7262, 0.6027], ["O", 0.797, 0.9015, 0.7158], ["O", 0.3913, 0.3481, 0.7231], ["O", 0.334, 0.0559, 0.8147], ["O", 0.3692, 0.8694, 0.9882], ["O", 0.2167, 0.3202, 0.8043], ["Zn", 0.0731, 0.8096, 0.9207], ["O", 0.4017, 0.3781, 0.5578], ["O", 0.0235, 0.1939, 0.9594], ["O", 0.3745, 0.8728, 0.4435], ["Hf", 0.8951, 0.901, 0.5208], ["Zn", 0.3651, 0.8032, 0.6689], ["Hf", 0.1118, 0.6406, 0.5201], ["O", 0.6686, 0.819, 0.9163], ["Zn", 0.2843, 0.3064, 0.9329], ["Hf", 0.1969, 0.0406, 0.6857], ["O", 0.7252, 0.914, 0.6392]]}, "definitions": "The barrier for holes is the channel's valence edge less the insulator's, and that for electrons is the insulator's conduction edge less the channel's. By our own rule, the glass's valence edge passes over one filled level for every 20 anions, which in oxides usually puts it 0.2 to 0.7 eV under the highest, and with nitrogen can put it further. Its conduction edge passes over up to as many empty levels that are spread over fewer than ten atoms.", "run_times": ["r²SCAN and HSE06 on the channel's crystal in our DFT code (8 atoms): 26 s on 16 vCPUs (Intel Xeon).", "melt, quench and vibrations of the glass with PET-MAD, 6 runs (115 atoms): 2,592 to 3,859 s each on 4 vCPUs (AMD EPYC).", "r²SCAN relaxation of the glass in our DFT code, 6 runs (115 atoms): 152 to 586 s each on 16 vCPUs (AMD EPYC, Intel Xeon).", "levels of the glass in our DFT code, once with HSE06 and twice with dielectric-dependent PBE0, 6 runs (115 atoms): 566 to 1,072 s each on 16 vCPUs (AMD EPYC, Intel Xeon).", "melt and quench of the insulator on the channel with PET-MAD, 10 runs (229 atoms): 698 to 1,132 s each on 16 vCPUs (AMD EPYC, Intel Xeon).", "r²SCAN relaxation of the stack in our DFT code, 10 runs (229 atoms): 133 to 486 s each on 16 vCPUs (AMD EPYC, Intel Xeon)."]}